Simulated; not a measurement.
{"formula": "RuS2", "space_group": "Pnnm", "property": "elastic stiffness", "method": {"name": "r²SCAN, from the stresses under strains of about 1% with the atoms relaxed, at 0 K", "program": "dft", "known_error": "In our tests of r²SCAN on semiconductors and insulators without moments, the bulk modulus was typically 6% from the measured one (167 crystals), and the shear modulus 4%, mostly too high (57)."}, "notes": ["The constants are the independent ones, in Voigt's notation, with x along a and y in the plane of a and b.", "The first three moduli are a polycrystal's, as Hill's means of Reuss's and Voigt's bounds, and they give the sound speeds and the Debye temperature. The hydrostatic bulk modulus is a single crystal's, in the limit of zero pressure. The minimum conductivity is Cahill's estimate of what vibrations alone would carry in the same solid fully disordered, at high temperature, and isn't the crystal's.", "An elastically stable crystal can still have unstable vibrations."], "caution": "The crystal's structure or ground state is in some doubt; see the notes after the results.", "structure": {"cell": {"a": 4.563, "b": 5.648, "c": 3.579}, "sites": [["Ru", "2a", 0, 0, 0], ["S", "4g", 0.1969, 0.3824, 0]], "relaxed_in": "r²SCAN", "starting_structure": "a calculated one from the Alexandria database"}, "values": {"bulk_modulus_GPa": 172, "shear_modulus_GPa": 117, "young_modulus_GPa": 286, "poisson_ratio": 0.22, "elastically_stable": true, "elastic_constants_GPa": {"C11": 285, "C12": 60.9, "C13": 140, "C22": 423, "C23": 65.6, "C33": 314, "C44": 83.6, "C55": 146, "C66": 132}, "density_g_per_cm3": 5.95, "hydrostatic_bulk_modulus_GPa": 172, "bulk_modulus_bounds_GPa": [172, 173], "shear_modulus_bounds_GPa": [112, 123], "universal_anisotropy_index": 0.5, "bulk_over_shear_modulus": 1.47, "young_moduli_along_x_y_z_GPa": [220, 404, 242], "linear_compressibilities_along_x_y_z_per_TPa": [2.24, 1.76, 1.82], "longitudinal_sound_speed_km_per_s": 7.43, "transverse_sound_speed_km_per_s": 4.44, "mean_sound_speed_km_per_s": 4.91, "debye_temperature_K": 588, "minimum_lattice_thermal_conductivity_W_per_m_K": 1.5}, "measured": ["Measured on RuS2 (phase not stated): density 6.14 g/cm³ (powder, black precipitate from aqueous solution).", "Measured on RuS2 (laurite, Pa-3): density 6.22 g/cm³ (from X-ray cell).", "Measured on RuS2 (laurite, pyrite type, Pa-3): density 6 g/cm³."], "ground_state": {"method": "r²SCAN", "program": "dft", "energy_above_hull_meV_per_atom": 31, "magnetic_order": "none"}, "notes_on_the_results": {"notes": ["The remaining notes are on the crystal's structure and ground state.", "The crystal lies 31 meV per atom above another structure of this formula, a measured one (COD 9016356) in space group Pa-3.", "At its size, the gap in r²SCAN is typically 20 to 40% too narrow, by our tests, and can be under half the real one."]}, "run_times": {"this_property": ["r²SCAN relaxation in a fixed cell for the elastic constants, 6 runs (6 atoms, 560 k-points): from 6 s to 24 s (both of those: 3 steps) on 16 vCPUs, summing to 78 s."]}}